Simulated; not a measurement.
{"formula": "BaPd2Al3", "space_group": "Cmcm", "property": "orbital make-up of the electronic states", "method": {"name": "r²SCAN, with Löwdin's projections of the states", "program": "our DFT code", "known_error": "In our tests on 61 crystals, our DFT code and VASP agreed within 0.05 eV on a centre and 1 point on a share nine times in ten, but another choice of orbitals often changes a share by 10 to 60% of itself, and typically moves a centre by 0.1 eV, or by 0.3 for an early metal's d and 0.7 for a metal's p."}, "notes": ["Our DFT code projects the states on free atoms' orbitals, made orthogonal by Löwdin's method, and our own script averages over energy, so counts and shares are approximate.", "A shell's centre is the mean energy of the middle 80% of its filled states, over all its element's atoms, and its marks are the means around their 10% and 90% points. Its count includes its share of the bonds, so a formally empty shell has one too.", "Energies are from the Fermi level, and states are counted down to −12 eV, or −17 for Ba 5p and Al 3p. A shell may have gaps between its marks, so its centre is a mean and needn't be a level. Weight in a distant band can pull a mark far out, and the centre too.", "Densities of states are of both spins, and are converged to about 5%, except beside narrow peaks and in dips. Those at the Fermi level are averaged over about 0.1 eV, so beside a steep edge they take in its tail.", "The rest of the states lies in shells that aren't named, such as most elements' outer s, or in no orbital, as between the atoms. Most metals' empty p shells aren't projected on, so their neighbours' counts and shares take in part of that weight.", "The empty d shell of Ba is projected on for the shares, and not for the counts.", "The d shell of Ba is wide enough to take in part of the neighbours' states, so its weight at the Fermi level can be too high.", "These states are calculated without spin–orbit coupling, which would split Ba 5p."], "values": {"filled_shells": {"Ba 5p": {"electrons_per_atom": 5.9, "centre_eV": -13.67, "lower_mark_eV": -14.2, "upper_mark_eV": -12.6}, "Pd 4d": {"electrons_per_atom": 9.3, "centre_eV": -3.82, "lower_mark_eV": -5.4, "upper_mark_eV": -2.3}, "Al 3p": {"electrons_per_atom": 2.4, "centre_eV": -2.85, "lower_mark_eV": -6.8, "upper_mark_eV": -0.4}}, "states_at_the_fermi_level_per_eV_per_atom": 0.4, "mean_states_per_eV_per_atom_in_ranges_from_the_fermi_level": {"−1.5 to 0 eV": 0.47, "−0.3 to 0 eV": 0.49, "0 to 0.3 eV": 0.38, "0 to 1.5 eV": 0.32}, "shares_at_the_fermi_level_percent": {"Al 3p": 49, "Ba 5d": 23, "Pd 4d": 18, "the rest": 10}, "states_at_the_fermi_level_per_eV_per_atom_of_its_element": {"Ba 5d": 0.56, "Pd 4d": 0.21, "Al 3p": 0.4}}, "structure": {"cell": {"a": 10.962, "b": 8.042, "c": 5.508}, "sites": [["Ba", "4c", 0, 0.1452, 0.25], ["Pd", "8e", 0.3056, 0, 0], ["Al", "4c", 0, 0.5746, 0.25], ["Al", "8g", 0.2021, 0.7748, 0.25]], "relaxed_in": "r²SCAN", "starting_structure": "a calculated one from the Open Quantum Materials Database"}, "ground_state": {"method": "r²SCAN", "program": "our DFT code", "energy_above_hull_meV_per_atom": 0, "magnetic_order": "none"}, "notes_on_the_results": {"notes": ["Within 1.5 eV of the Fermi level the density of states, per eV and atom and averaged over about 0.1 eV, is highest (0.56) at −0.95 eV. It stays above half of that from −1.83 to +0.83 eV, which reaches beyond those 1.5 eV. Within 1.5 eV of the Fermi level it is lowest (0.22) at the upper end of that range."]}, "run_times": {"this_property": ["Our DFT code, r²SCAN single point with density of states, 2 runs (12 atoms, 252 k-points, 1,200-point k-mesh for the density of states): 26 to 28 s each on 16 vCPUs (AMD EPYC).", "Of these, the runs added for the analysis of the shells (methods run: r²SCAN) used 7.5 vCPU-minutes.", "Of these, the runs added for the analysis of the Fermi level (methods run: r²SCAN) used 6.9 vCPU-minutes.", "A calculation may also rest on runs that weren't added for it."]}}